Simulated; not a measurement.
{"formula": "HfZn8", "space_group": "I4/mmm", "property": "Bader charges", "method": {"name": "r²SCAN, with Bader's analysis of the density", "program": "our DFT code", "known_error": "In our tests on over 100 crystals, our DFT code's and VASP's mean charges of an element differed by 0.01 e in the median, and by about 0.3 e at most, in perchlorates, where our DFT code's match a calculation with all the electrons."}, "notes": ["A Bader charge is not an oxidation state: in a salt it's usually smaller, and in an alloy it also counts how the atoms share the space.", "Our own script averages the atoms' charges, and gives any maximum of the density on a bond between two like atoms of a non-metal or metalloid to those atoms.", "Electrons between the atoms, as in an electride, count as an atom's unless the density has a maximum there.", "The values leave out spin–orbit coupling."], "structure": {"cell": {"a": 8.276, "c": 3.932}, "sites": [["Hf", "2a", 0, 0, 0], ["Zn", "8h", 0.3231, 0.3231, 0], ["Zn", "8i", 0.3407, 0, 0]], "relaxed_in": "r²SCAN", "starting_structure": "a calculated one from the Alexandria database"}, "values": {"mean_charges_e": {"Hf": 1.3, "Zn": -0.16}, "mean_basin_volumes_Å3": {"Hf": 15.3, "Zn": 14.9}}, "ground_state": {"method": "r²SCAN", "program": "our DFT code", "energy_above_hull_meV_per_atom": 76, "magnetic_order": "none"}, "run_times": {"this_property": ["Our DFT code, r²SCAN single point with Bader charges (9 atoms, 648 k-points): 35 s on 4 vCPUs (AMD EPYC)."]}}